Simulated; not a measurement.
{"material": "amorphous Si₅₁La₃₄B₁₅ oxide", "family": "silicate glasses and oxynitrides", "design": {"base": "Si", "second": "B", "second_percent": 15, "third": "La", "third_percent": 34, "fourth": null, "fourth_percent": 0, "nitrogen": 0}, "nominal_atomic_percent": {"B": 5.44, "La": 12.34, "O": 63.7, "Si": 18.51}, "method": "One cell of this glass, which learned potentials quenched from the melt and DFT then relaxed. One cell's values scatter about the glass's. Springs kept the hot anions from pairing. So fast a quench leaves more disorder than a real glass has, and the composition may really crystallise or unmix. VASP then calculated the cells in r²SCAN+rVV10 at one k-point, without spin. A cell counts as relaxed if no force is over 0.15 eV/Å. A learned potential proposes how the ions follow a strain or a field, and directions in which it slides are pinned. That can leave one cell's modulus a fifth too high. The moduli are Voigt's averages, an upper bound. Neighbours are counted within 1.32 times the cation's usual distance to its three nearest anions, and their means are over the cations. The mean bond length averages each kind of bond's median. The formation energy is from the elements' crystals and molecules, whose runs had their own cutoff and k-meshes, with no correction. The electrons' responses are plain r²SCAN's. The spectrum is of independent electrons on a finer mesh, with the empty bands raised by HSE06's shift. Tauc's line is fitted where α is 30,000 to 200,000 per cm, and no gap is given where it ends well below the cells' lowest transitions. The index is at 633 nm, from ε∞ in a finite field, with that spectrum's dispersion.", "check_against_measurements": {"summary": "Against measurements on dense films and bulk glasses of oxides and oxynitrides, this method's mean error, and its root-mean-square error in a change, were: density 1% low and 5% (45 cases); Young's modulus 18% low and 21% (29 cases); index 1% high and 3% (34 cases); dielectric constant κ 3% low and 37% (76 cases); Tauc gap 13% low and 23% (31 cases, and 1 with no value). Over amorphous materials of all sorts, they were 1% high and 2% for 50 bond lengths, and 1% high and 13% for 53 coordination numbers. No formation energy or thermal conductivity was compared.", "properties": {"density": {"bar": "met", "least_change_taken_as_resolved": "12%"}, "Young's modulus": {"bar": "missed, with an error in a change of 21% (23% among films), against a bar of 11% and 64% for predicting no change", "least_change_taken_as_resolved": "26%"}, "refractive index": {"bar": "missed, with an error in a change of 4.1% among films, against a bar of 3.5% and 19% for predicting no change", "least_change_taken_as_resolved": "7%"}, "dielectric constant κ": {"bar": "missed, with an error in a change of 37% (45% among films), against a bar of 15% and 90% for predicting no change", "least_change_taken_as_resolved": "45%"}, "Tauc gap": {"bar": "missed, with an error in a change of 23%, against a bar of 9% and 39% for predicting no change", "least_change_taken_as_resolved": "26%"}, "mean bond length": {"bar": "missed, with an error in a change of 2.7% among films, against a bar of 2% and 22% for predicting no change", "least_change_taken_as_resolved": "4%"}, "mean coordination number": {"bar": "missed, with an error in a change of 13% (15% among films), against a bar of 10% and 69% for predicting no change", "least_change_taken_as_resolved": "17%"}}}, "known_limit": "In the comparison with measurements, five of nine films with much La or Zr had a calculated κ of 1.6 to 1.8 times the measured one, though two of LaLuO₃ had a third too little. So a rise in κ that comes from adding either may not be real.", "atoms_in_the_cell": {"B": 5, "La": 13, "O": 65, "Si": 19}, "density_g_per_cm3": 4.156, "youngs_modulus_gpa": 62.027, "mean_coordination": 5.054, "mean_bond_length_angstrom": 2.077, "formation_energy_ev_per_atom": -3.219, "static_dielectric_constant": 12.559, "refractive_index": 1.751, "tauc_gap_ev": 6.37, "bulk_modulus_gpa": 65.197, "shear_modulus_gpa": 23.12, "electronic_dielectric_constant": 3.014, "hse06_gap_between_levels_at_gamma_ev": 5.539, "failures": [], "structure_from_the_learned_potential": {"cubic_cell_side_angstrom": 11.116, "positions_angstrom": {"B": [[2.619, 4.743, 7.685], [6.332, 5.864, 5.352], [8.195, 7.467, 5.581], [4.806, 3.477, 8.02], [0.947, 0.216, 6.723]], "La": [[4.052, 10.31, 0.795], [1.376, 4.058, 0.388], [8.015, 4.364, 7.502], [4.618, 7.317, 8.235], [2.519, 2.507, 4.894], [7.465, 0.897, 1.496], [2.27, 9.404, 4.115], [3.958, 0.112, 7.987], [10.91, 6.332, 3.655], [10.203, 10.191, 9.58], [6.763, 8.525, 2.728], [9.82, 10.02, 5.493], [0.441, 2.978, 7.837]], "O": [[5.137, 6.536, 6.012], [9.037, 7.731, 2.405], [4.888, 5.948, 10.447], [0.321, 6.166, 10.054], [2.163, 4.045, 6.49], [5.215, 1.381, 0.813], [9.244, 4.729, 4.275], [9.501, 7.614, 5.467], [1.353, 7.592, 5.409], [10.986, 3.02, 10.121], [9.102, 2.305, 3.105], [0.296, 7.701, 7.825], [6.072, 6.369, 3.957], [11.091, 3.474, 2.054], [4.683, 7.87, 1.281], [3.392, 6.603, 3.852], [8.765, 4.434, 10.167], [1.921, 1.13, 7.046], [2.507, 6.268, 7.524], [10.936, 0.082, 7.488], [4.339, 4.111, 3.677], [8.617, 10.168, 3.181], [2.694, 7.167, 10.781], [3.385, 0.949, 10.171], [5.409, 2.011, 4.525], [7.314, 8.55, 5.313], [1.813, 4.604, 3.463], [0.282, 2.293, 4.536], [5.924, 3.702, 8.935], [0.08, 0.807, 2.421], [0.599, 8.705, 10.51], [9.087, 2.543, 8.482], [0.496, 0.359, 10.838], [6.37, 11.006, 5.579], [0.991, 10.648, 5.538], [8.719, 4.738, 1.741], [3.533, 5.431, 1.522], [4.693, 8.708, 4.288], [2.774, 8.777, 7.39], [1.938, 4.265, 8.848], [6.518, 4.216, 0.351], [4.061, 3.516, 10.68], [10.264, 9.91, 1.173], [4.107, 4.641, 7.884], [10.191, 5.263, 7.825], [5.641, 10.891, 3.022], [11.006, 8.972, 3.546], [0.8, 6.673, 1.423], [4.626, 2.294, 7.454], [6.548, 9.808, 0.804], [3.716, 0.175, 4.931], [9.307, 7.439, 9.187], [6.952, 3.55, 3.116], [7.927, 10.825, 10.095], [7.587, 6.267, 5.888], [7.02, 6.14, 8.601], [8.219, 9.995, 7.198], [5.153, 10.152, 9.804], [1.88, 10.186, 1.768], [7.765, 6.537, 0.067], [5.544, 9.26, 7.289], [6.891, 8.391, 9.65], [8.721, 2.067, 0.118], [6.255, 4.403, 5.487], [2.701, 2.266, 1.3]], "Si": [[10.796, 2.252, 3.035], [1.026, 7.299, 11.064], [3.844, 2.016, 0.198], [7.793, 7.078, 9.641], [7.966, 4.957, 0.361], [5.768, 3.528, 4.19], [6.83, 9.704, 6.463], [8.573, 3.875, 3.124], [3.226, 5.174, 3.108], [10.626, 6.553, 8.682], [9.387, 2.876, 10.054], [6.68, 9.867, 10.281], [5.257, 0.353, 4.473], [9.758, 9.168, 2.525], [1.71, 7.596, 6.984], [3.972, 6.665, 0.537], [5.373, 4.364, 10.342], [4.721, 7.161, 4.557], [0.517, 10.918, 1.207]]}}, "structure_relaxed_by_dft": {"cubic_cell_side_angstrom": 11.111, "positions_angstrom": {"B": [[2.631, 4.761, 7.698], [6.321, 5.85, 5.357], [8.19, 7.447, 5.587], [4.801, 3.478, 8.02], [0.936, 0.22, 6.714]], "La": [[4.06, 10.321, 0.831], [1.394, 4.055, 0.381], [8.006, 4.349, 7.5], [4.62, 7.325, 8.257], [2.546, 2.517, 4.906], [7.484, 0.884, 1.486], [2.262, 9.392, 4.109], [3.94, 0.107, 7.997], [10.905, 6.31, 3.646], [10.174, 10.169, 9.539], [6.749, 8.515, 2.729], [9.808, 10.009, 5.475], [0.443, 2.997, 7.829]], "O": [[5.123, 6.529, 6.025], [9.008, 7.723, 2.4], [4.898, 5.959, 10.457], [0.325, 6.166, 10.046], [2.174, 4.059, 6.499], [5.244, 1.395, 0.799], [9.248, 4.705, 4.295], [9.496, 7.605, 5.464], [1.381, 7.596, 5.412], [10.993, 3.026, 10.112], [9.111, 2.292, 3.109], [0.29, 7.705, 7.814], [6.065, 6.373, 3.962], [11.09, 3.471, 2.049], [4.674, 7.876, 1.307], [3.39, 6.606, 3.849], [8.771, 4.438, 10.164], [1.914, 1.133, 7.034], [2.511, 6.283, 7.539], [10.918, 0.101, 7.48], [4.339, 4.113, 3.656], [8.621, 10.162, 3.191], [2.701, 7.176, 10.77], [3.399, 0.96, 10.167], [5.395, 2.002, 4.504], [7.307, 8.538, 5.328], [1.802, 4.609, 3.468], [0.306, 2.265, 4.526], [5.927, 3.691, 8.939], [0.08, 0.798, 2.394], [0.603, 8.712, 10.495], [9.094, 2.54, 8.475], [0.462, 0.353, 10.802], [6.366, 10.997, 5.552], [0.986, 10.618, 5.545], [8.727, 4.74, 1.753], [3.522, 5.435, 1.521], [4.678, 8.713, 4.312], [2.763, 8.803, 7.423], [1.946, 4.274, 8.862], [6.522, 4.227, 0.366], [4.061, 3.529, 10.688], [10.244, 9.898, 1.16], [4.118, 4.657, 7.901], [10.189, 5.256, 7.817], [5.619, 10.865, 2.997], [11.005, 8.949, 3.527], [0.81, 6.687, 1.424], [4.606, 2.297, 7.447], [6.559, 9.793, 0.805], [3.697, 0.175, 4.901], [9.3, 7.435, 9.172], [6.959, 3.541, 3.113], [7.903, 10.832, 10.081], [7.579, 6.25, 5.894], [7.014, 6.122, 8.597], [8.223, 10.008, 7.19], [5.114, 10.097, 9.827], [1.876, 10.172, 1.743], [7.768, 6.543, 0.07], [5.54, 9.281, 7.294], [6.892, 8.389, 9.628], [8.73, 2.081, 0.128], [6.233, 4.388, 5.485], [2.717, 2.25, 1.315]], "Si": [[10.806, 2.239, 3.024], [1.031, 7.306, 11.053], [3.859, 2.024, 0.204], [7.785, 7.069, 9.632], [7.974, 4.962, 0.369], [5.762, 3.521, 4.175], [6.826, 9.707, 6.458], [8.58, 3.864, 3.128], [3.217, 5.178, 3.107], [10.622, 6.553, 8.674], [9.393, 2.88, 10.05], [6.664, 9.856, 10.278], [5.245, 0.345, 4.451], [9.748, 9.154, 2.514], [1.719, 7.613, 6.994], [3.97, 6.671, 0.543], [5.38, 4.37, 10.345], [4.713, 7.162, 4.571], [0.507, 10.899, 1.176]]}}, "run_times": ["melt and quench on the learned potential PET-MAD-S 1.6 (with VASP's single points, to correct its pressure), 6 runs (99 to 102 atoms): 5,906 to 7,554 s each on 4 vCPUs (AMD EPYC).", "r²SCAN+rVV10 relaxation in VASP, 6 runs (99 to 102 atoms): 336 to 1,989 s each on 16 vCPUs (AMD EPYC, Intel Xeon).", "r²SCAN response to a field in VASP, 4 runs (99 to 102 atoms): 989 to 2,561 s each on 16 vCPUs (AMD EPYC, Intel Xeon).", "r²SCAN response to a field in VASP (again, by damped steps, as the Born charges had missed their sum rule), 2 runs (99 to 102 atoms): 1,177 to 2,355 s each on 16 vCPUs (AMD EPYC, Intel Xeon).", "r²SCAN+rVV10 force constants in VASP, 4 runs (99 to 102 atoms): 582 to 1,969 s each on 16 vCPUs (AMD EPYC, Intel Xeon).", "r²SCAN+rVV10 elastic constants in VASP, 6 runs (99 to 102 atoms): 885 to 4,131 s each on 16 vCPUs (AMD EPYC, Intel Xeon).", "HSE06 levels in VASP, 4 runs (99 to 102 atoms): 224 to 403 s each on 16 vCPUs (AMD EPYC).", "r²SCAN optical spectrum in VASP, 4 runs (99 to 102 atoms): 630 to 1,383 s each on 16 vCPUs (AMD EPYC, Intel Xeon)."]}